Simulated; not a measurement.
{"formula": "CoGeIrO6", "space_group": "P-31c", "property": "altermagnetism and spin splitting", "method": {"name": "r²SCAN+U (U = 2.3 eV on Co)", "program": "dft", "known_error": "Its classing of a given order agreed with a second analysis for all 137 antiferromagnets in our tests, so it is as sure as the calculated order and structure."}, "notes": ["These values belong to the calculated collinear order, which may well not be the real one, and another order would have others.", "The values leave out spin–orbit coupling.", "The remaining notes are on the crystal's structure and ground state.", "The magnetic orders were compared without spin–orbit coupling, which is strong on Ir, and can change which is lowest.", "r²SCAN+U can choose the wrong magnetic order, or give one to a crystal that really has none."], "caution": "The crystal's structure or ground state is in some doubt; see the notes after the results.", "structure": {"cell": {"a": 4.986, "c": 8.716}, "sites": [["Co", "2b", 0, 0, 0], ["Ge", "2c", "1/3", "2/3", 0.25], ["Ir", "2d", "2/3", "1/3", 0.25], ["O", "12i", 0.0059, 0.3561, 0.1329]], "relaxed_in": "r²SCAN+U (U = 2.3 eV on Co)", "starting_structure": "a calculated one from the Alexandria database"}, "values": {"is_altermagnet": false, "largest_spin_moment_within_a_sphere_μB": 2.61, "best_other_order_less_best_altermagnet_meV_per_magnetic_atom": -70}, "ground_state": {"method": "r²SCAN+U", "program": "dft", "energy_above_hull_meV_per_atom": 89, "magnetic_order": "antiferromagnetic", "kind_of_order_is_decided_in_this_method": false}, "notes_on_the_results": {"notes": ["In the calculated order, spins are opposed in 2/3 of the Co–Ir pairs at 3.61 Å and in none of the Co–Co pairs at 4.36 Å. The real crystal's pattern can be another.", "It isn't an altermagnet, since a translation takes one spin's atoms to the other's, which makes the two spins' bands the same at every k-point. Of the orders that were searched, the best altermagnet lies 70 meV per Co or Ir atom higher. That compares the best order of each sort on the structure and k-points of the search's rougher runs, and so leaves out what each gains by relaxing.", "The remaining notes are on the crystal's structure and ground state.", "The magnetic order is undecided, since the states that were compared may fill their orbitals differently.", "In its magnetic order, a distortion strains the crystal by up to 0.3%, which is averaged out in the structure that is given.", "The ground state's band edges weren't searched for again with spin–orbit coupling, so its gap with that may be too wide.", "The crystal has moments on Ir, which has no U, and in our tests on such compounds so narrow a gap in r²SCAN+U was typically a seventh of HSE06's."]}}